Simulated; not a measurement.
{"formula": "Ba4S", "space_group": "Pm-3m", "property": "electric field gradients and quadrupole couplings", "method": {"name": "r²SCAN+rVV10", "program": "dft", "known_error": "In our tests on 74 crystals, none a known magnet or with a U, 83 quadrupole couplings lay typically 10% from the measured ones, but small ones can be far off, and in four salts with nearly degenerate d orbitals Fe's Mössbauer splittings were mostly 1.6 to 3 times too large."}, "notes": ["The gradients are for atoms at rest. Vzz is the tensor's principal value of largest size. A coupling is the size of eQVzz/h, for the isotope's tabulated quadrupole moment Q (Stone, IAEA, INDC(NDS)-0833, 2021). A site's number counts its element's sites in the structure's order.", "The gradients are those of the magnetic state, whose order, uneven filling of the orbitals or slight distortion can give a site a gradient or an asymmetry that the structure's symmetry forbids. Where it makes a site's atoms differ, the largest is given. An NQR line leaves out the hyperfine field of that order, which would split it."], "caution": "The crystal's structure or ground state is in some doubt; see the notes after the results.", "values": {"sites": {"Ba1": {"Vzz_1e21_V_per_m2": 0.0}, "Ba2": {"Vzz_1e21_V_per_m2": -16.5, "asymmetry": 0.0, "Vzz_axis": "along ⟨100⟩ (towards a neighbouring S)", "isotope": "137Ba", "quadrupole_coupling_size_MHz": 94.3, "highest_NQR_line_MHz": 47.1}, "S": {"Vzz_1e21_V_per_m2": 0.0}}}, "structure": {"cell": {"a": 6.363}, "sites": [["Ba", "1a", 0, 0, 0], ["Ba", "3c", 0, 0.5, 0.5], ["S", "1b", 0.5, 0.5, 0.5]], "relaxed_in": "r²SCAN+rVV10", "starting_structure": "a calculated one from the Alexandria database"}, "ground_state": {"method": "r²SCAN+rVV10", "program": "dft", "energy_above_hull_meV_per_atom": 105, "magnetic_order": "antiferromagnetic"}, "notes_on_the_results": {"notes": ["The remaining notes are on the crystal's structure and ground state.", "Only some starts reach its moments, and DFT often gives such a metal moments that the real one lacks, so this one's may not be real."]}, "run_times": {"this_property": ["r²SCAN+rVV10 single point with electric field gradients, 2 runs (10 atoms, spin-polarised): 43 s (7×7×7 k-mesh) and 53 s (9×9×9 k-mesh) on 16 vCPUs (AMD EPYC)."]}}